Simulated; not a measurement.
{"material": "Hf0.5Zr0.5O2 with Mg on 6.25% of the cation sites and W on 6.25% of the cation sites, stress-free", "series": ["Hf0.5Zr0.5O2 with n Mg on cation sites and n W on cation sites, in a cell of 32 formula units, stress-free: the number n changes", "Fluorite oxides with 2 Mg on cation sites and 2 W on cation sites, in a cell of 32 formula units, stress-free: the host changes", "Hf0.5Zr0.5O2 with 2 X on cation sites and 2 W on cation sites, in a cell of 32 formula units, stress-free: the element X changes"], "method": "Plane-wave PAW DFT in our DFT code, with static nuclei, in a neutral periodic cell of 32 formula units, Hf14Zr14Mg2W2O64. Structures were searched with the learned potential PET-MAD, which also proposed the steps, and relaxed on r²SCAN+rVV10's forces at the k-point (¼, ¼, ¼). Values in r²SCAN, PBEsol and LDA are each relaxed again in that functional, on its own lattice, and HSE06's are single points on the r²SCAN+rVV10 structures. Energies, gaps and charges are taken on four k-points that include Γ, after a search for lower electronic states, which also tries spin in the main method, and in the others if the gap is narrow. A gap is between the last filled and the first empty level there, a defect's included. The smooth cutoff is centred at 570 eV, or 510 eV in HSE06. The cell's edges are free and its angles held. The polar phase's long axis is a, its polar and spacer layers alternate along b, and its polar axis is c. Space groups are those of the pure oxides. The starting state was tested for a plateau by relaxing its atoms further, towards 0.001 eV/Å, and then its cell if they moved, and any fall of over 0.5 meV per formula unit was kept. The reversed states and any minimum on a route weren't tested so. The cations are in one fixed quasi-random arrangement. Coordinations are Hoppe's effective ones, with their weighted bond lengths. The dopants' and vacancies' sites aren't searched again in the reversed state, so it can differ in energy. Uniform reversal is a climbing elastic band on which the rows of anions along c are held in step, as is the ions' net shift along a and b. The atoms are otherwise free. A barrier is its top over the starting state. That top wasn't tested for a second unstable direction, so a lower way may lie beside it. The polarisation is half the charge that a reversal moves along c, by Berry phases. Those phases, and the images' and the reversed state's energies, are at (¼, ¼, ¼). The steepest slope is the field along c at which the band's own path would run downhill throughout. Nothing is relaxed in a field, so it only estimates the intrinsic coercive field. Real films switch by nuclei and moving walls, at lower fields. The free path holds no atoms, and its barrier depends on the cell's size. It was searched with PET-MAD, on which its way between the saddles rests. The other methods have only the saddle that is highest in the main one.", "known_errors": ["The checks against measurements give mean differences, for r²SCAN+rVV10 unless another method is named. Our marks were set beforehand. A value's is in brackets, and changes between compositions or stresses have to be within 50% of their size, with 80% going the right way.", "The polarisation by the tetragonal route, against spontaneous ones inferred from Y-doped HfO2 films: 12% off on 3 values (mark 20%). This met our marks.", "That polarisation, against √3 times the remanent one of (111) HfO2 films with Ce, Y or Zr: 2.1 times as large on 5 values (mark 20%); the changes are 46% off; 2 of 2 go the right way. This missed our marks. A remanent value counts only the part of a film that is polar and switches.", "The steepest slope of a uniform reversal's energy against its polarisation, on the route where it's least, against the coercive fields along c of (111) HfO2 films with Ce, Y or Zr: 7.7 times as large on 5 values (mark 50%). This missed our marks. Films switch by nuclei and moving walls.", "Barriers have no measured values. Other dopants weren't checked, nor the effects of vacancies or strain.", "VASP's r²SCAN+rVV10 differs by 4% on 22 barriers (of 74 meV per formula unit on average).", "In undoped crystals, on 24 barriers (of 106 meV per formula unit on average), the differences from the RPA are 5% for r²SCAN+rVV10, 7% for r²SCAN, 5% for PBEsol, 9% for LDA and 12% for HSE06.", "The free path is searched twice, the second time harder, and the lower sound one is kept. ", "Our DFT code warns that the Berry phases' mesh is coarse, but 2×2×4 k-points changed 15 polarisations by 0.3% at most.", "Another quasi-random arrangement of the dopants changed 48 uniform barriers by 11% on average, and 37 meV per formula unit at most."], "doubts": ["Some of these results are doubtful; see the notes after them."], "starting_state": {"r²SCAN+rVV10": {"a_b_c_A": [5.241, 5.015, 5.05], "volume_per_cation_site_A3": 33.19, "by_element": {"Mg": {"coordination": 6.1, "bond_A": 2.137, "bader_charge_e": 1.77}, "Hf": {"coordination": 6.6, "bond_A": 2.125, "bader_charge_e": 2.73}, "Zr": {"coordination": 6.6, "bond_A": 2.139, "bader_charge_e": 2.69}, "W": {"coordination": 6.3, "bond_A": 1.969, "bader_charge_e": 3.14}, "O": {"coordination": 3.3, "bond_A": 2.114, "bader_charge_e": -1.34}}, "mean_anion_shifts_from_fluorite_A": {"tetragonal_along_a": 0.36, "polar_along_c": 0.276, "antipolar_along_c": 0.283}}, "gap_eV": {"r²SCAN+rVV10": 2.92, "HSE06": 3.98}}, "uniform_reversal": {"by the tetragonal structure": {"motion": "The threefold oxygens go back through their fluorite sites, and the same layers end polar.", "barrier_meV_per_formula_unit": {"r²SCAN+rVV10": 44.9, "r²SCAN": 40.1, "PBEsol": 43.4, "LDA": 43.9, "HSE06": 37.3}, "polarisation_uC_per_cm2": {"r²SCAN+rVV10": 53.1, "r²SCAN": 50.4, "PBEsol": 53.5, "LDA": 56.2}, "steepest_slope_as_a_field_there_and_back_MV_per_cm": {"r²SCAN+rVV10": [12.0, 11.6], "r²SCAN": [10.1, 10.1], "PBEsol": [12.0, 11.5], "LDA": [12.8, 12.7]}, "reversed_state's_energy_meV_per_formula_unit": {"r²SCAN+rVV10": -3.0, "r²SCAN": -2.6, "PBEsol": -3.0, "LDA": -3.2}, "r²SCAN+rVV10": {"tetragonal_minimum": "a distorted one, in which only 64% of the Hf and Zr that could have eight bonds keep them", "anions'_mean_travel_against_the_cations_A": 0.554, "effective_charge_of_an_anion_over_that_travel_e": -1.98, "images": {"charge_switched_uC_per_cm2": [0.0, 8.0, 15.5, 23.9, 33.4, 46.8, 58.6, 66.1, 75.9, 83.6, 91.3, 98.9, 106.2], "energy_meV_per_formula_unit": [0.0, 9.7, 28.0, 41.3, 44.9, 36.9, 28.0, 34.3, 41.4, 37.2, 23.4, 5.5, -3.0], "largest_force_left_eV_per_A": 0.07}}, "top": {"r²SCAN+rVV10": {"a_b_c_A": [5.235, 5.054, 5.063], "volume_per_cation_site_A3": 33.49, "by_element": {"Mg": {"coordination": 5.3, "bond_A": 2.094, "bader_charge_e": 1.77}, "Hf": {"coordination": 6.2, "bond_A": 2.115, "bader_charge_e": 2.73}, "Zr": {"coordination": 6.4, "bond_A": 2.136, "bader_charge_e": 2.69}, "W": {"coordination": 5.1, "bond_A": 1.898, "bader_charge_e": 3.12}, "O": {"coordination": 3.0, "bond_A": 2.099, "bader_charge_e": -1.34}}, "mean_anion_shifts_from_fluorite_A": {"tetragonal_along_a": 0.325, "polar_along_c": 0.097, "antipolar_along_c": 0.096}}, "gap_eV": {"r²SCAN+rVV10": 3.17, "HSE06": 4.25}}}, "with the layers changing roles": {"motion": "The spacer layers turn polar as the polar ones turn into spacers. Halfway is the Pbcn structure, or the tetragonal one where the antipolar shift vanishes.", "barrier_meV_per_formula_unit": {"r²SCAN+rVV10": 69.8, "r²SCAN": 44.5, "PBEsol": 70.8, "LDA": 113.5, "HSE06": 33.9}, "HSE06_along_the_band": {"about": "The r²SCAN+rVV10 top is image 8, where the start is 0. HSE06 was run on each inner image whose r²SCAN+rVV10 energy over the start is positive and exceeds 80% of HSE06's at that top, and its highest counts as its top. Its own path wasn't relaxed.", "energy_by_image_meV_per_formula_unit": {"2": 19.3, "3": 26.4, "4": 19.1, "5": 3.0, "6": -8.3, "7": 8.3, "8": 28.4, "9": 33.9, "10": 25.0}}, "another_way": "In r²SCAN+rVV10 this band keeps an antipolar shift halfway, as the Pbcn structure does. A second band to the same state, begun by the tetragonal structure, has a barrier of 54.6 meV per formula unit. So this route's other values aren't for the lowest way to that state.", "polarisation_uC_per_cm2": {"r²SCAN+rVV10": 53.1, "r²SCAN": 50.4, "PBEsol": 53.6, "LDA": 56.2}, "steepest_slope_as_a_field_there_and_back_MV_per_cm": {"r²SCAN+rVV10": [12.2, 11.9], "r²SCAN": [15.8, 9.2], "PBEsol": [12.5, 11.8]}, "reversed_state's_energy_meV_per_formula_unit": {"r²SCAN+rVV10": 4.1, "r²SCAN": 4.3, "PBEsol": 3.5, "LDA": 3.6}, "no_field": "In LDA the band takes another way, or is too irregular for one.", "antipolar_shift_near_halfway_A": {"r²SCAN+rVV10": 0.38, "r²SCAN": 0.39, "PBEsol": 0.38, "LDA": 0.27}, "r²SCAN+rVV10": {"anions'_mean_travel_against_the_cations_A": 0.554, "effective_charge_of_an_anion_over_that_travel_e": -1.98, "images": {"charge_switched_uC_per_cm2": [0.0, 10.3, 21.3, 31.7, 40.7, 47.7, 52.6, 56.2, 63.3, 73.5, 84.5, 95.9, 106.1], "energy_meV_per_formula_unit": [0.0, 12.1, 38.6, 59.0, 64.4, 60.5, 56.9, 63.6, 69.9, 63.4, 42.3, 15.4, 4.1], "largest_force_left_eV_per_A": 0.05}}, "top": {"r²SCAN+rVV10": {"a_b_c_A": [5.504, 5.002, 5.115], "volume_per_cation_site_A3": 35.2, "by_element": {"Mg": {"coordination": 5.8, "bond_A": 2.12, "bader_charge_e": 1.77}, "Hf": {"coordination": 5.6, "bond_A": 2.076, "bader_charge_e": 2.73}, "Zr": {"coordination": 5.7, "bond_A": 2.097, "bader_charge_e": 2.69}, "W": {"coordination": 5.5, "bond_A": 1.906, "bader_charge_e": 3.17}, "O": {"coordination": 2.8, "bond_A": 2.069, "bader_charge_e": -1.34}}, "mean_anion_shifts_from_fluorite_A": {"tetragonal_along_a": 0.479, "polar_along_c": -0.063, "antipolar_along_c": 0.3}}, "gap_eV": {"r²SCAN+rVV10": 3.27, "HSE06": 4.32}}}, "across the cation planes": {"motion": "The threefold oxygens go on through a plane of cations, by the Pbcm structure. That moves charge the opposite way to the other two routes.", "barrier_meV_per_formula_unit": {"r²SCAN+rVV10": 134.5, "r²SCAN": 146.6, "PBEsol": 137.1, "LDA": 134.2, "HSE06": 163.2}, "polarisation_uC_per_cm2": {"r²SCAN+rVV10": 68.8, "r²SCAN": 70.8, "PBEsol": 68.6, "LDA": 68.1}, "steepest_slope_as_a_field_there_and_back_MV_per_cm": {"r²SCAN+rVV10": [15.6, 14.9], "r²SCAN": [16.6, 15.6], "PBEsol": [16.5, 15.6], "LDA": [16.6, 15.9]}, "reversed_state's_energy_meV_per_formula_unit": {"r²SCAN+rVV10": 2.7, "r²SCAN": 3.1, "PBEsol": 2.4, "LDA": 1.9}, "r²SCAN+rVV10": {"anions'_mean_travel_against_the_cations_A": 0.71, "effective_charge_of_an_anion_over_that_travel_e": -2.01, "images": {"charge_switched_uC_per_cm2": [0.0, 8.9, 19.9, 33.8, 50.1, 68.1, 86.5, 103.2, 117.1, 128.6, 137.6], "energy_meV_per_formula_unit": [0.0, 9.8, 40.5, 83.9, 120.4, 134.6, 119.9, 84.5, 43.3, 12.4, 2.7], "largest_force_left_eV_per_A": 0.04}}, "top": {"r²SCAN+rVV10": {"a_b_c_A": [5.25, 4.961, 4.982], "volume_per_cation_site_A3": 32.44, "by_element": {"Mg": {"coordination": 5.7, "bond_A": 2.114, "bader_charge_e": 1.77}, "Hf": {"coordination": 6.3, "bond_A": 2.123, "bader_charge_e": 2.72}, "Zr": {"coordination": 6.2, "bond_A": 2.126, "bader_charge_e": 2.67}, "W": {"coordination": 5.7, "bond_A": 1.923, "bader_charge_e": 3.12}, "O": {"coordination": 3.0, "bond_A": 2.092, "bader_charge_e": -1.33}}, "mean_anion_shifts_from_fluorite_A": {"tetragonal_along_a": 0.366, "polar_along_c": 0.616, "antipolar_along_c": 0.616}}, "gap_eV": {"r²SCAN+rVV10": 2.78, "HSE06": 3.81}}}}, "easiest_uniform_route": {"r²SCAN+rVV10": "by the tetragonal structure", "r²SCAN": "by the tetragonal structure", "PBEsol": "by the tetragonal structure", "LDA": "by the tetragonal structure", "HSE06": "with the layers changing roles", "note": "r²SCAN+rVV10 counts the second band with the layers changing roles. The other methods have only the first bands."}, "lowest_free_path_found": {"search": "PET-MAD relaxed 14 paths, towards 3 reversed states. The one that was kept, by its r²SCAN+rVV10 top, began as the route by the tetragonal structure, taken as a moving front. It has 4 high summits in PET-MAD, of which r²SCAN+rVV10 refined 2. No path began from the second, lower band with the layers changing roles, which might have led to a lower one.", "barrier_meV_per_formula_unit": {"r²SCAN+rVV10": 35.6, "r²SCAN": 29.1, "PBEsol": 34.5, "LDA": 36.7, "HSE06": 26.1}, "r²SCAN+rVV10": {"barrier_eV_per_cell": 1.14, "barrier_over_the_lowest_uniform_one": 0.79, "rows_of_oxygen_at_the_top": {"under a fifth of the way": 3, "on their way": 5, "over four fifths of the way": 0}}, "top": {"r²SCAN+rVV10": {"a_b_c_A": [5.255, 5.045, 5.071], "volume_per_cation_site_A3": 33.62, "by_element": {"Mg": {"coordination": 5.5, "bond_A": 2.105, "bader_charge_e": 1.77}, "Hf": {"coordination": 6.0, "bond_A": 2.106, "bader_charge_e": 2.73}, "Zr": {"coordination": 6.5, "bond_A": 2.139, "bader_charge_e": 2.69}, "W": {"coordination": 5.5, "bond_A": 1.911, "bader_charge_e": 3.14}, "O": {"coordination": 3.1, "bond_A": 2.098, "bader_charge_e": -1.34}}, "mean_anion_shifts_from_fluorite_A": {"tetragonal_along_a": 0.341, "polar_along_c": 0.098, "antipolar_along_c": 0.131}}, "gap_eV": {"r²SCAN+rVV10": 3.2, "HSE06": 4.27}}}, "changes": {"from": "Hf0.5Zr0.5O2, stress-free", "the barrier to uniform reversal by the tetragonal structure, in meV per formula unit": {"r²SCAN+rVV10": -17.3, "r²SCAN": -21.0, "PBEsol": -15.8, "LDA": -13.0, "HSE06": -22.1, "methods_agree_on_the_sign": "yes"}, "the barrier to uniform reversal with the layers changing roles, in meV per formula unit": {"r²SCAN+rVV10": -28.5, "r²SCAN": -25.6, "PBEsol": -26.5, "LDA": -31.2, "HSE06": -20.4, "methods_agree_on_the_sign": "yes"}, "the barrier to uniform reversal across the cation planes, in meV per formula unit": {"r²SCAN+rVV10": -13.7, "r²SCAN": -15.2, "PBEsol": -15.3, "LDA": -14.1, "HSE06": -18.3, "methods_agree_on_the_sign": "yes"}, "the barrier on the lowest free path found, in meV per formula unit": {"methods_agree_on_the_sign": "yes", "note": "The two paths lead to different reversed states, by different routes, which the methods can rank differently."}, "the polarisation that reverses by the tetragonal structure, in μC/cm²": {"r²SCAN+rVV10": -0.7, "r²SCAN": -1.6, "PBEsol": -1.0, "LDA": -0.5, "methods_agree_on_the_sign": "yes"}, "the polarisation that reverses across the cation planes, in μC/cm²": {"r²SCAN+rVV10": 1.5, "r²SCAN": 2.3, "PBEsol": 1.6, "LDA": 1.4, "methods_agree_on_the_sign": "yes"}}, "r²SCAN+rVV10_structure_at_the_top_by_the_tetragonal_structure": {"cell_A": [[10.47, 0.0, 0.0], [0.0, 10.108, 0.0], [0.0, 0.0, 10.126]], "fractional_positions": {"Mg": "0.0081 0.0108 0.0131; 0.5265 0.4854 0.5205", "Hf": "0.0104 0.0115 0.5068; 0.0044 0.2424 0.7624; 0.0022 0.5032 0.5108; 0.9888 0.7654 0.2611; 0.2572 0.2511 0.5140; 0.2430 0.7511 0.4982; 0.4960 0.2572 0.2812; 0.4922 0.2419 0.7589; 0.5084 0.5093 0.0143; 0.5115 0.7373 0.2718; 0.7492 0.0043 0.7772; 0.7539 0.2456 0.0068; 0.7542 0.2412 0.5213; 0.7623 0.7556 0.0159", "Zr": "0.9843 0.2472 0.2512; 0.9969 0.5046 0.0056; 0.9906 0.7626 0.7745; 0.2379 0.0153 0.2478; 0.2451 0.9929 0.7567; 0.2579 0.2393 0.9987; 0.2401 0.5000 0.7586; 0.2625 0.7537 0.0056; 0.5026 0.0069 0.0203; 0.4997 0.9944 0.5045; 0.7378 0.0108 0.2611; 0.7448 0.4965 0.2696; 0.7557 0.4933 0.7602; 0.7581 0.7425 0.5167", "W": "0.2292 0.5111 0.2604; 0.4909 0.7311 0.7522", "O": "0.1424 0.1538 0.1402; 0.1028 0.1474 0.3887; 0.1515 0.1194 0.6338; 0.1144 0.1266 0.8843; 0.0814 0.4079 0.1627; 0.1691 0.4005 0.3933; 0.0982 0.3684 0.6313; 0.1527 0.3792 0.8977; 0.1613 0.6335 0.1394; 0.0956 0.6350 0.3781; 0.1583 0.6141 0.6196; 0.1013 0.6244 0.8813; 0.0911 0.8930 0.1536; 0.1574 0.8960 0.3981; 0.0906 0.8758 0.6409; 0.1586 0.8692 0.8865; 0.3939 0.1470 0.1394; 0.3514 0.1084 0.3914; 0.3994 0.1059 0.6394; 0.3589 0.1047 0.8881; 0.3264 0.3934 0.1736; 0.4142 0.3486 0.4352; 0.3343 0.3435 0.6811; 0.4174 0.3538 0.9238; 0.4070 0.6435 0.1327; 0.3347 0.6075 0.3732; 0.4140 0.6031 0.6492; 0.3539 0.6110 0.8874; 0.3389 0.9031 0.1152; 0.4034 0.8477 0.3989; 0.3383 0.8393 0.6514; 0.4205 0.8511 0.8835; 0.6407 0.1402 0.1381; 0.5996 0.1221 0.3879; 0.6493 0.1091 0.6354; 0.6070 0.1442 0.8897; 0.5747 0.3999 0.1673; 0.6616 0.3642 0.3959; 0.6082 0.3664 0.6598; 0.6648 0.4103 0.9206; 0.6553 0.6346 0.1399; 0.6059 0.6202 0.3971; 0.6506 0.6325 0.6559; 0.5902 0.6584 0.8901; 0.5797 0.8956 0.1723; 0.6562 0.8810 0.4148; 0.5746 0.8660 0.6695; 0.6644 0.9083 0.9304; 0.8856 0.1198 0.1316; 0.8536 0.1210 0.3881; 0.9023 0.1193 0.6364; 0.8561 0.1355 0.8766; 0.8385 0.3722 0.1397; 0.9093 0.3725 0.3908; 0.8538 0.3696 0.6383; 0.9062 0.3738 0.8854; 0.9081 0.6325 0.1316; 0.8525 0.6198 0.3886; 0.9052 0.6205 0.6395; 0.8479 0.6268 0.8873; 0.8288 0.8588 0.1748; 0.9106 0.8637 0.4186; 0.8297 0.8599 0.6697; 0.9063 0.8745 0.9140"}}, "notes_on_the_results": {"doubts": ["In LDA the band with the layers changing roles turns sharply at its highest image, which thus wasn't climbing when the band ended. So that barrier is only that image's height, and may be no saddle's."]}, "run_times": ["tighter r²SCAN+rVV10 relaxations of the phases in our DFT code, 13 runs (96 atoms): 53 to 89 s each on 8 vCPUs (AMD EPYC 9755).", "one route's r²SCAN+rVV10 relaxations and elastic bands in our DFT code, with starts and steps from PET-MAD, 5 runs (96 atoms): 697 to 1,572 s each on 8 vCPUs (AMD EPYC 9755).", "a search for paths with PET-MAD, and its r²SCAN+rVV10 saddles in our DFT code, 2 runs (96 atoms): 1,956 to 2,227 s each on 16 vCPUs (AMD EPYC 9755).", "r²SCAN+rVV10 single points in our DFT code, with a search for lower electronic states and Bader charges (96 atoms): 1,768 s on 8 vCPUs (AMD EPYC 9755).", "the phases, bands and saddle relaxed again in r²SCAN, in our DFT code, with steps from PET-MAD (96 atoms): 2,479 s on 8 vCPUs (AMD EPYC 9755).", "tighter r²SCAN relaxations of the phases in our DFT code (96 atoms): 300 s on 8 vCPUs (AMD EPYC 9755).", "r²SCAN single points in our DFT code, with a search for lower electronic states (96 atoms): 1,097 s on 8 vCPUs (AMD EPYC 9755).", "the phases, bands and saddle relaxed again in PBEsol, in our DFT code, with steps from PET-MAD (96 atoms): 1,776 s on 8 vCPUs (AMD EPYC 9755).", "tighter PBEsol relaxations of the phases in our DFT code (96 atoms): 246 s on 8 vCPUs (AMD EPYC 9755).", "PBEsol single points in our DFT code, with a search for lower electronic states (96 atoms): 236 s on 8 vCPUs (AMD EPYC 9755).", "the phases, bands and saddle relaxed again in LDA, in our DFT code, with steps from PET-MAD (96 atoms): 2,567 s on 8 vCPUs (AMD EPYC 9755).", "tighter LDA relaxations of the phases in our DFT code (96 atoms): 234 s on 8 vCPUs (AMD EPYC 9755).", "LDA single points in our DFT code, with a search for lower electronic states (96 atoms): 174 s on 8 vCPUs (AMD EPYC 9755).", "HSE06 single points in our DFT code, with a search for lower electronic states, 2 runs (96 atoms): 77 to 86 s each on one H100.", "r²SCAN+rVV10 single points in our DFT code, with a search for lower electronic states and Berry phases (96 atoms): 2,175 s on 8 vCPUs (AMD EPYC 9755).", "r²SCAN single points in our DFT code, with a search for lower electronic states and Berry phases (96 atoms): 2,677 s on 8 vCPUs (AMD EPYC 9755).", "PBEsol single points in our DFT code, with a search for lower electronic states and Berry phases (96 atoms): 641 s on 8 vCPUs (AMD EPYC 9755).", "LDA single points in our DFT code, with a search for lower electronic states and Berry phases (96 atoms): 553 s on 8 vCPUs (AMD EPYC 9755).", "r²SCAN+rVV10 single points in our DFT code, with a search for lower electronic states, 3 runs (96 atoms): 231 to 312 s each on 8 vCPUs (AMD EPYC 9755)."]}